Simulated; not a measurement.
{"formula": "Ca2PdPt4Sn3", "space_group": "P-4m2", "property": "optical response and colour of a metal", "method": {"name": "r²SCAN", "program": "dft", "known_error": "In our tests on 21 metals, its reflectance near 633 nm missed the measured one by 4 percentage points in the median, but by 19 to 28 in copper, TiN and AuAl₂, and in an earlier test by 38 in VN."}, "notes": ["The spectrum is that of independent particles, without local fields or spin–orbit coupling. The free electrons' damping isn't calculated, but taken as 0.1 eV. The transitions between bands are smeared by 0.1 eV, and their lifetimes, which would smooth peaks and dips, are left out.", "A reflectance is a flat surface's at normal incidence, and the colour is that of its mirror reflection in daylight. They and ε are means over polarisations. The film is free-standing and has that mean ε, and the sunlight is AM1.5G. The sphere is far smaller than the wavelength, and a value for a range is a mean over photon energy.", "The lowest plasmon is taken as the first energy at which ε₁ rises through zero with an ε₂ under 2, or under 5 if that zero is sharp. The strongest peak of energy loss can lie far higher. Over 8 eV ε₁ often grazes zero, so the plasmon can be many eV wide, and another zero could have counted. Its energy hasn't been tested against measurement."], "values": {"unscreened_plasma_energy_of_free_electrons_eV": 3.83, "polarisation_of_plasmon_and_onset": "none, as they are those of the mean ε", "lowest_plasmon_eV": 11.67, "interband_onset_eV": null, "reflectance_percent": {"450 nm": 44, "550 nm": 54, "633 nm": 59, "650 nm": 60}, "permittivity_at_633_nm": {"ε1": -6.6, "ε2": 15}, "interband_ε2": {"0.5 eV": 90, "0.75 eV": 50, "1 eV": 31, "1.25 eV": 24, "1.5 eV": 21, "2 eV": 14, "3 eV": 9.0, "5 eV": 6.6}, "plasmonic_quality_−ε1/ε2_at_633_nm": 0.45, "colour_CIELAB": {"L*": 79, "a*": 1, "b*": 10, "C*": 10}, "sunlight_absorbed_by_an_opaque_piece_percent": 39, "daylight_through_a_10_nm_film_percent": 34, "width_of_hyperbolic_range_eV": 0.0, "absorption_of_a_small_sphere_in_water_um2_per_um3": {"400 to 700 nm": 24, "700 to 1350 nm": 5.7}, "mean_interband_ε2_from_800_to_2500_nm": 38}, "structure": {"cell": {"a": 4.114, "c": 12.309}, "sites": [["Ca", "2g", 0, 0.5, 0.2241], ["Pd", "1a", 0, 0, 0], ["Pt", "1c", 0.5, 0.5, 0.5], ["Pt", "1d", 0, 0, 0.5], ["Pt", "2g", 0, 0.5, 0.8478], ["Sn", "1b", 0.5, 0.5, 0], ["Sn", "2g", 0, 0.5, 0.6378]], "relaxed_in": "r²SCAN", "starting_structure": "a calculated one from the Alexandria database"}, "ground_state": {"method": "r²SCAN", "program": "dft", "energy_above_hull_meV_per_atom": 74, "magnetic_order": "none"}, "notes_on_the_results": {"notes": ["The free electrons' plasma energy is 3.83 eV (3.8 across c and 3.9 along c). The mean ε₁ first rises through zero at 3.37 eV, but with an ε₂ of 8.1 that is too damped to count as a plasmon. The lowest zero that is sharp, or has little loss, is the plasmon at 11.67 eV.", "The mean ε₂ of the transitions between bands is already over 1 at 0.3 eV, the lowest energy that is looked at, so no onset is given. A clear window, in which it stays under 1 just above the plasmon, is looked for only where the plasmon lies under 5 eV.", "The absorption of a small sphere of it in water has no strong, clear peak between 0.5 and 5 eV, but rises to 71 μm² per μm³ by 5 eV. The sphere's plasmon needs ε₁ near −3.5 and a small ε₂.", "From 3.63 eV to 4.69 eV, ε₁ is negative for one polarisation and positive for another, and that is the widest of several such stretches. But to count as hyperbolic it has to be larger in size than ε₂ in both, and no such range is 0.05 eV wide. Within that stretch it comes nearest at 3.80 eV, where ε is 0.94 + 7.7i across c and −1.3 + 11i along c."]}, "run_times": {"this_property": ["r²SCAN single point with independent-particle optics (10 atoms, 288 k-points, 174 bands, k·p interpolation between the k-points): 2.8 min on 4 vCPUs (AMD EPYC)."]}}